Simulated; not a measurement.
{"formula": "MgNb3Co8", "space_group": "P3m1", "property": "electric field gradients and quadrupole couplings", "method": {"name": "r²SCAN", "program": "dft", "known_error": "In our tests on 74 crystals, none a known magnet or with a U, 83 quadrupole couplings lay typically 10% from the measured ones, but small ones can be far off, and in four salts with nearly degenerate d orbitals Fe's Mössbauer splittings were mostly 1.6 to 3 times too large."}, "notes": ["The gradients are for atoms at rest. Vzz is the tensor's principal value of largest size. A coupling is the size of eQVzz/h, for the isotope's tabulated quadrupole moment Q (Stone, IAEA, INDC(NDS)-0833, 2021). A site's number counts its element's sites in the structure's order.", "The gradients are those of the magnetic state, whose order, uneven filling of the orbitals or slight distortion can give a site a gradient or an asymmetry that the structure's symmetry forbids. Where it makes a site's atoms differ, the largest is given. An NQR line leaves out the hyperfine field of that order, which would split it.", "The remaining notes are on the crystal's structure and ground state.", "r²SCAN puts the magnetic metals Cr, Fe and Co too low in energy beside many of their compounds, so one that has been made can seem unstable, most of all where that element is among its competing phases.", "r²SCAN can give a metal moments that are too large, or that the real one lacks, and can choose the wrong order."], "caution": "Some of these results are doubtful; see the notes after them.", "values": {"sites": {"Mg": {"Vzz_1e21_V_per_m2": 0.25, "asymmetry": 0.0, "isotope": "25Mg", "quadrupole_coupling_size_MHz": 1.18, "highest_NQR_line_MHz": 0.355}, "Nb1": {"Vzz_1e21_V_per_m2": 5.44, "asymmetry": 0.0, "Vzz_axis": "along c (towards a neighbouring Mg)", "isotope": "93Nb", "quadrupole_coupling_size_MHz": 42.1, "highest_NQR_line_MHz": 7.02}, "Nb2": {"Vzz_1e21_V_per_m2": -1.31, "asymmetry": 0.0, "Vzz_axis": "along c (towards a neighbouring Nb)", "isotope": "93Nb", "quadrupole_coupling_size_MHz": 10.1, "highest_NQR_line_MHz": 1.68}, "Nb3": {"Vzz_1e21_V_per_m2": -5.9, "asymmetry": 0.0, "Vzz_axis": "along c (towards a neighbouring Nb)", "isotope": "93Nb", "quadrupole_coupling_size_MHz": 45.7, "highest_NQR_line_MHz": 7.61}, "Co1": {"Vzz_1e21_V_per_m2": -3.15, "asymmetry": 0.0, "isotope": "59Co", "quadrupole_coupling_size_MHz": 32.0, "highest_NQR_line_MHz": 6.85}, "Co2": {"Vzz_1e21_V_per_m2": -4.41, "asymmetry": 0.0, "isotope": "59Co", "quadrupole_coupling_size_MHz": 44.8, "highest_NQR_line_MHz": 9.59}, "Co3": {"Vzz_1e21_V_per_m2": -3.34, "asymmetry": 0.57, "isotope": "59Co", "quadrupole_coupling_size_MHz": 34.0, "highest_NQR_line_MHz": 7.03}, "Co4": {"Vzz_1e21_V_per_m2": 2.28, "asymmetry": 0.54, "isotope": "59Co", "quadrupole_coupling_size_MHz": 23.1, "highest_NQR_line_MHz": 4.81}}}, "structure": {"cell": {"a": 4.788, "c": 7.867}, "sites": [["Mg", "1a", 0, 0, 0], ["Nb", "1a", 0, 0, 0.3796], ["Nb", "1b", "1/3", "2/3", 0.4979], ["Nb", "1b", "1/3", "2/3", 0.8707], ["Co", "1c", "2/3", "1/3", 0.4377], ["Co", "1c", "2/3", "1/3", 0.9386], ["Co", "3d", 0.4973, 0.5027, 0.1871], ["Co", "3d", 0.8359, 0.1641, 0.6891]], "relaxed_in": "r²SCAN", "starting_structure": "a calculated one from the Alexandria database"}, "ground_state": {"method": "r²SCAN", "program": "dft", "energy_above_hull_meV_per_atom": 18, "magnetic_order": "ferromagnetic"}, "notes_on_the_results": {"notes": ["By Löwdin's projections, Nb1's d orbitals hold 4.53 electrons, and dxy + dx²−y² − (dxz + dyz)/2 − dz² is +0.15, with z along the axis of Vzz; Nb2's d orbitals hold 4.48 electrons, and dxy + dx²−y² − (dxz + dyz)/2 − dz² is 0.00, with z along the axis of Vzz; Nb3's d orbitals hold 4.60 electrons, and dxy + dx²−y² − (dxz + dyz)/2 − dz² is −0.15, with z along the axis of Vzz. These counts move charge from anions to cations, so they compare only between sites with like neighbours, and to about 0.03 electron. A positive imbalance makes Vzz more positive, but uneven p orbitals, which aren't counted, often outweigh it.", "At Mg, Co1, Co2, Co3 and Co4, a coarser mesh of k-points may change the gradient by up to a quarter, or by 0.04 × 10²¹ V/m² where it is small."]}, "run_times": {"this_property": ["r²SCAN single point with electric field gradients, 2 runs (12 atoms, spin-polarised): 56 s (756 k-points) and 1.7 min (1,352 k-points) on 16 vCPUs (AMD EPYC).", "r²SCAN single point (12 atoms, 864 k-points, spin-polarised): 75 s on 16 vCPUs (AMD EPYC).", "Together these used 62 vCPU-minutes."]}}